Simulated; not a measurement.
{"formula": "Cs5Ce2F12", "space_group": "C2/m", "property": "orbital make-up of the electronic states", "method": {"name": "r²SCAN+U (U = 1 eV on Ce), with Löwdin's projections of the states", "program": "dft", "known_error": "We haven't tested it with a U on an f shell, and without a U another choice of orbitals often changes a share by 10 to 60% of itself, and typically moves a centre by 0.1 eV, or by 0.3 for an early metal's d and 0.7 for a metal's p."}, "notes": ["The DFT code projects the states on free atoms' orbitals, made orthogonal by Löwdin's method, and our own script averages over energy, so counts and shares are approximate.", "A shell's centre is the mean energy of the middle 80% of its filled states, over all its element's atoms, and its marks are the means around their 10% and 90% points. Its count includes its share of the bonds, so a formally empty shell has one too.", "What a shell has below the lowest energy that is counted, as in the 2s bands of N, O and F, is left out, so its count can be short.", "Energies are from the Fermi level, and states are counted down to −12 eV, or −17 for Cs 5p. A shell may have gaps between its marks, so its centre is a mean and needn't be a level. Weight in a distant band can pull a mark far out, and the centre too.", "The U lowers the filled states of the shell that it acts on and raises the empty ones, so these figures depend on its size.", "Densities of states are of both spins, and are converged to about 5%, except beside narrow peaks and in dips. Those at the Fermi level are averaged over about 0.1 eV, so beside a steep edge they take in its tail.", "The empty d shell of Cs isn't projected on, though those of Ca, Sr and Ba are. So the other atoms' figures take in part of that weight, and can read up to about a fifth higher than they would beside one of those three.", "Most metals' empty p shells aren't projected on, so their neighbours' counts and shares take in part of that weight.", "The d shell of Ce is wide enough to take in part of the neighbours' states, so its weight in the filled states and at the Fermi level can be too high.", "These states are calculated without spin–orbit coupling, which would split Ce 4f and Cs 5p.", "The remaining notes are on the crystal's structure and ground state.", "r²SCAN+U can choose the wrong magnetic order, or give one to a crystal that really has none."], "caution": "The crystal's structure or ground state is in some doubt; see the notes after the results.", "values": {"filled_shells": {"Cs 5p": {"electrons_per_atom": 5.9, "centre_eV": -8.13, "lower_mark_eV": -8.7, "upper_mark_eV": -7.0}, "Ce 5d": {"electrons_per_atom": 1.1, "centre_eV": -4.99, "lower_mark_eV": -6.3, "upper_mark_eV": -4.1}, "Ce 4f": {"electrons_per_atom": 0.9, "centre_eV": -1.63, "lower_mark_eV": -4.5, "upper_mark_eV": 0.0}, "F 2p": {"electrons_per_atom": 5.6, "centre_eV": -4.05, "lower_mark_eV": -5.2, "upper_mark_eV": -3.4}}, "states_at_the_fermi_level_per_eV_per_atom": 0.54, "mean_states_per_eV_per_atom_in_ranges_from_the_fermi_level": {"−1.5 to 0 eV": 0.035, "−0.3 to 0 eV": 0.18, "0 to 0.3 eV": 0.18, "0 to 1.5 eV": 0.25}, "shares_at_the_fermi_level_percent": {"Ce 4f": 98, "F 2p": 2}, "states_at_the_fermi_level_per_eV_per_atom_of_its_element": {"Ce 5d": 0.001, "Ce 4f": 5.05, "F 2p": 0.014}}, "structure": {"cell": {"a": 14.196, "b": 8.219, "c": 7.957, "beta": 115.92}, "sites": [["Cs", "2a", 0, 0, 0], ["Cs", "4i", 0.2446, 0, 0.4603], ["Cs", "4i", 0.3538, 0, 0.9758], ["Ce", "4h", 0, 0.2492, 0.5], ["F", "4i", 0.0195, 0, 0.3632], ["F", "4i", 0.4135, 0, 0.3632], ["F", "8j", 0.0578, 0.3015, 0.2758], ["F", "8j", 0.17, 0.2005, 0.6978]], "relaxed_in": "r²SCAN+U (U = 1 eV on Ce)", "starting_structure": "a calculated one from the Alexandria database"}, "ground_state": {"method": "r²SCAN+U", "program": "dft", "energy_above_hull_meV_per_atom": 11, "magnetic_order": "ferromagnetic", "kind_of_order_is_decided_in_this_method": false}, "notes_on_the_results": {"notes": ["Within 1.5 eV of the Fermi level the density of states, per eV and atom and averaged over about 0.1 eV, is highest (1.19) at +1.30 eV. It stays above half of that from +1.18 to +1.43 eV. Unaveraged, it is under 0.002, as in a gap or a very light band, from about −3.18 to −0.07 eV.", "The remaining notes are on the crystal's structure and ground state.", "The crystal's relaxation moved far from the starting structure.", "The magnetic order is undecided, since the lowest states are too close to rank with confidence.", "The electrons with a U may settle in several states, and this is the lowest that a search found in this cell.", "The crystal comes out as a metal with its U, which suits insulators: a U favours moments, and an order of charges or orbitals that would open a gap can be missed."]}, "run_times": {"this_property": ["r²SCAN+U single point with density of states (19 atoms, 5×5×5 k-mesh, 900-point k-mesh for the density of states, spin-polarised): 3.2 min on 16 vCPUs (AMD EPYC)."]}}